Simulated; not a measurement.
{"formula": "Ho2O2(SO4)", "space_group": "C2/c", "property": "Bader charges", "method": {"name": "r²SCAN, with Bader's analysis of the density", "program": "our DFT code", "known_error": "In our tests on ten compounds of lanthanides with 4f in the core, our DFT code's charge on the lanthanide was 0.03 to 0.08 e higher than VASP's, and no other element's differed by more."}, "notes": ["Sites are numbered by element in the order of the structure's list, and are given only where an element's atoms differ by 0.05 e or more.", "A Bader charge is not an oxidation state: in a salt it's usually smaller, and in an alloy it also counts how the atoms share the space.", "Our own script averages the atoms' charges, and gives any maximum of the density on a bond between two like atoms of a non-metal or metalloid to those atoms.", "The remaining notes are on the crystal's structure and ground state.", "Ho is calculated as trivalent, with its 4f electrons held in the core, so their moment and levels are left out. Its PAW file is pslibrary's, regenerated with an added f projector that was set by agreement with VASP.", "The gap in r²SCAN is usually too narrow, but the 4f levels that are left out, above all Pr's and Tb's, can really lie inside a wide gap, and make the real one narrower still."], "structure": {"cell": {"a": 13.266, "b": 4.13, "c": 7.959, "beta": 108.04}, "sites": [["Ho", "8f", 0.1718, 0.0098, 0.0847], ["S", "4e", 0, 0.4449, 0.25], ["O", "8f", 0.0003, 0.2313, 0.4007], ["O", "8f", 0.0957, 0.3537, 0.7989], ["O", "8f", 0.245, 0.4801, 0.6229]], "relaxed_in": "r²SCAN", "starting_structure": "a calculated one from the Open Quantum Materials Database"}, "values": {"mean_charges_e": {"Ho": 2.23, "S": 4.1, "O": -1.43}, "charges_of_unlike_sites_e": {"O1": -1.44, "O2": -1.45, "O3": -1.39}, "mean_basin_volumes_Å3": {"Ho": 13.0, "S": 3.2, "O": 12.4}}, "ground_state": {"method": "r²SCAN", "program": "our DFT code", "energy_above_hull_meV_per_atom": 0, "magnetic_order_without_4f_moments": "none"}, "run_times": {"this_property": ["Our DFT code, r²SCAN single point with Bader charges (18 atoms, 200 k-points): 17 s on 16 vCPUs (AMD EPYC)."]}}